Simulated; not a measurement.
{"formula": "Sm3Au3Bi4", "space_group": "I-43d", "property": "point defect", "of": {"defect": "Mg on Sm's site"}, "method": {"name": "r²SCAN+rVV10 supercell at one k-point, searched from several starting structures in PBEsol, corrected for its size, and set against HSE06's band edges", "program": "VASP 6.6.1, with our DFT code for the band edges and the permittivity, and pydefect 0.10.1 for the correction", "known_error": "Twenty-four acceptors' levels were 0.26 eV from measured ones on average, and mostly too deep; formation energies were 0.5 eV off for Schottky and Frenkel pairs, nearly all in halides, and a like calculation of neutral oxygen vacancies was 0.8 eV off."}, "notes": ["Charges from +1 to −1 were calculated, in a supercell of 60 atoms whose images lie 10.1 Å apart. There, at one mean-value k-point, away from Γ, VASP relaxed eight defect structures with PBEsol, and then, with r²SCAN+rVV10, the best at each charge that the defect held. A relaxation stops, often at its first step in the second functional, once it is predicted to gain under 4 meV more in the first or 8 meV in the second, and that gain is counted. One that runs out of steps may have up to 50 meV left. The size correction (after Kumagai and Oba) uses a static permittivity of 36.", "Only the nearest neighbours are listed, so longer bonds may be left out.", "The remaining notes are on the crystal's structure and ground state.", "Sm is calculated as trivalent, with its 4f electrons held in the core, so their moment and levels are left out. Its PAW file is pslibrary's, regenerated with an added f projector that was set by agreement with VASP.", "Sm's empty 4f level may really lie below the conduction band, and narrow the gap.", "Without spin–orbit coupling, the gap in r²SCAN+rVV10 of a compound of Pb, Bi or Po can be far wider than the real one, as it is in PbTe and Bi₂Te₃."], "caution": "The crystal's structure or ground state is in some doubt; see the notes after the results.", "structure": {"cell": {"a": 10.136}, "sites": [["Sm", "12a", 0.375, 0, 0.25], ["Au", "12b", 0.875, 0, 0.25], ["Bi", "16c", 0.0896, 0.0896, 0.0896]], "relaxed_in": "r²SCAN+rVV10", "starting_structure": "a calculated one from the Materials Project"}, "values": {"host_band_gap_eV": 0.77, "stable_charges": [0, -1], "transition_levels": [{"charges": "0/-1", "above_valence_band_eV": 0.01, "below_conduction_band_eV": 0.76, "kind": "shallow acceptor"}], "formation_energy_with_fermi_level_at_valence_band_top_eV": {"0": 1.31, "-1": 1.32}, "formation_energy_with_fermi_level_in_mid_gap_eV": 0.94, "growth_for_these_energies": {"favours_the_defect": "most", "chemical_potentials_from_elements_at_0_K_eV": {"Mg": -0.77, "Sm": -2.39}, "in_equilibrium_with": ["elemental Bi", "solid MgAu from the Materials Project"]}}, "ground_state": {"method": "r²SCAN+rVV10", "program": "our DFT code", "energy_above_hull_meV_per_atom": 0, "magnetic_order_without_4f_moments": "none"}, "notes_on_the_results": {"notes": ["Aligned by the mean electrostatic potential, HSE06's valence-band top lies 0.11 eV below r²SCAN+rVV10's, and its conduction-band bottom 0.07 eV above r²SCAN+rVV10's, whose gap is 0.59 eV with the supercell's settings. Spin–orbit coupling is left out, and may narrow that gap by up to about 1 eV. The 4f electrons of Sm are held in the core, so any band edge, level or trapping that they would bring is left out. Unless it is said below, a deep level stays put while those edges move, so its depth changes by that edge's shift.", "The level (0/−1) is shallow: no deeper state of its hole was found by a search that began in PBEsol, and a hydrogen-like model with a calculated band mass of 0.95 free-electron masses binds it by under 0.01 eV.", "At a charge of −1, it has 4 Au at 2.94 to 3.00 Å and 8 Bi at 3.41 to 3.62 Å, where Sm had 4 Au at 3.10 Å and 8 Bi at 3.44 to 3.58 Å.", "The remaining notes are on the crystal's structure and ground state.", "A further run in VASP shows that spin–orbit coupling may open, close or invert a gap in the ground state."]}, "run_times": {"this_property": ["Our DFT code, r²SCAN single point, 2 runs (20 atoms): 16 s (3×3×3 k-mesh) and 39 s (5×5×5 k-mesh) on 4 vCPUs (Intel Xeon).", "Our DFT code, r²SCAN single point with band energies, 2 runs (20 atoms, 4×4×4 k-mesh): 16 s (bands at 20 k-points) and 30 s (bands at 19 k-points) on 16 vCPUs (Intel Xeon).", "Our DFT code, r²SCAN single point with band energies (20 atoms, 32 k-points, bands at 4 k-points): 34 s on 4 vCPUs (Intel Xeon).", "Our DFT code, HSE06 single point with band energies (20 atoms, 3×3×3 k-mesh, bands at 1 k-point): 1.7 min on 16 vCPUs (AMD EPYC).", "Our DFT code, r²SCAN DFPT Γ-point phonons, permittivity and Born charges with their ground state (20 atoms, 5×5×5 k-mesh, 10×10×10 k-mesh for the field's response in a reduced basis): 19 min on 32 vCPUs (Intel Xeon).", "pydefect, finite-size charge corrections, 7 runs: 2 to 3 s each on 4 vCPUs (AMD EPYC), summing to 20 s.", "Its runs, timed or not, include those on the perfect crystal, and any on an element, but not those behind its hull of competing phases."]}}